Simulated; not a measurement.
{"material": "Ag(111) on Si-ended Mo₅Si₃(110) (W₅Si₃ structure)", "family": "metal films on silicides and a germanide", "design": {"metal": "Ag(111)", "substrate": "Mo5Si3(110):Si"}, "interface": "Ag(111) on Si-ended Mo₅Si₃(110) (W₅Si₃ structure)", "metal_structure": "fcc", "model": "A clean film on a clean face, at 0 K. It is strained to a common cell with at least six of its atoms to a layer, and never to a smaller one or a multiple of that, even where the two lattices match, so it usually meets the face at many different sites. The work of adhesion is the work to part them, or twice the metal's surface energy if that is less. The contact angle follows from it by the Young–Dupré equation.", "method": "r²SCAN+rVV10 with PAW at 450 eV, in the DFT code. The learned potential PET-MAD searched for the face's reconstruction and the film's placing, and DFT relaxed the lowest that it found, with the ceramic's lower half held and the film's outer layers rigid. There is no dipole correction. Each material's crystal and surface energy, and an insulator's band edges, were calculated once beforehand, and aren't among this design's timed runs.", "check_against_measurements": {"summary": "No measurement of wetting was found for these crystals, so the values are unchecked. On insulating oxides and halides, the same method's changes were 0.73 J/m² off, against 0.84 for predicting none.", "properties": {}}, "warnings": ["This face's ending names its highest atoms, or an ionic crystal's highest cation, which needn't make up its whole outer plane."], "work_of_adhesion_J_per_m2": 2.06, "work_to_part_J_per_m2": 2.06, "work_to_part_before_sides_relax_J_per_m2": 2.3, "work_to_part_by_PET_MAD_J_per_m2": 1.63, "given_back_as_sides_relax_J_per_m2": {"film": 0.19, "ceramic": 0.05}, "contact_angle_degrees": 49, "metal_surface_energy_J_per_m2": 1.24, "ceramic_surface_energy_mean_of_both_faces_J_per_m2": 2.82, "first_layer_above_highest_ceramic_atom_angstrom": 1.84, "first_layer_to_nearest_ceramic_atom": {"Ag–Mo": {"least_angstrom": 2.94, "mean_angstrom": 3.27, "film_atoms": 14, "film_atoms_near_the_least": 9, "near_means_within_angstrom": 0.35}, "Ag–Si": {"least_angstrom": 2.39, "mean_angstrom": 2.74, "film_atoms": 14, "film_atoms_near_the_least": 8, "near_means_within_angstrom": 0.35}}, "in_the_top_angstrom_of_a_cell_of_the_bare_face": "3 Si", "area_angstrom2": 99.7, "film_principal_strains": [0.06, -0.0657], "angle_as_laid_between_film_shortest_in_plane_bond_and_face_shortest_repeat_degrees": 29.1, "k_mesh": [5, 2, 1], "crystals": ["Mo₅Si₃ is indexed in I4/mcm, with a = 9.626 Å, c = 4.884 Å, as DFT relaxed it. It started from the Crystallography Open Database's entry 1537674, which PET-MAD relaxed first."], "structure_relaxed_by_PET_MAD": {"cell_angstrom": [[1.649, 4.597, 0.0], [-18.396, 9.194, 0.0], [0.0, 0.0, 32.719]], "elements": ["Mo", "Mo", "Mo", "Mo", "Mo", "Mo", "Si", "Si", "Si", "Mo", "Mo", "Mo", "Mo", "Mo", "Mo", "Mo", "Mo", "Mo", "Mo", "Mo", "Mo", "Si", "Si", "Si", "Si", "Si", "Si", "Mo", "Mo", "Mo", "Mo", "Mo", "Mo", "Si", "Si", "Si", "Mo", "Mo", "Mo", "Mo", "Mo", "Mo", "Si", "Si", "Si", "Si", "Si", "Si", "Mo", "Mo", "Mo", "Mo", "Mo", "Mo", "Si", "Si", "Si", "Mo", "Mo", "Mo", "Mo", "Mo", "Mo", "Mo", "Mo", "Mo", "Mo", "Mo", "Mo", "Si", "Si", "Si", "Si", "Si", "Si", "Mo", "Mo", "Mo", "Mo", "Mo", "Mo", "Si", "Si", "Si", "Mo", "Mo", "Mo", "Mo", "Mo", "Mo", "Si", "Si", "Si", "Si", "Si", "Si", "Ag", "Ag", "Ag", "Ag", "Ag", "Ag", "Ag", "Ag", "Ag", "Ag", "Ag", "Ag", "Ag", "Ag", "Ag", "Ag", "Ag", "Ag", "Ag", "Ag", "Ag", "Ag", "Ag", "Ag", "Ag", "Ag", "Ag", "Ag", "Ag", "Ag", "Ag", "Ag", "Ag", "Ag", "Ag", "Ag", "Ag", "Ag", "Ag", "Ag", "Ag", "Ag", "Ag", "Ag", "Ag", "Ag", "Ag", "Ag", "Ag", "Ag", "Ag", "Ag", "Ag", "Ag", "Ag", "Ag"], "positions_angstrom": [[-1.212, 3.029, 5.73], [-6.794, 7.626, 5.73], [-14.026, 7.626, 5.73], [-3.547, 3.866, 5.73], [-9.129, 8.463, 5.73], [-16.36, 8.463, 5.73], [-1.554, 5.746, 5.5], [-8.786, 5.746, 5.5], [-14.368, 10.342, 5.5], [-3.803, 6.553, 6.611], [-11.035, 6.553, 6.611], [-16.617, 11.149, 6.611], [0.694, 4.938, 6.611], [-6.537, 4.938, 6.611], [-12.12, 9.535, 6.611], [-2.796, 2.285, 7.953], [-8.378, 6.882, 7.953], [-13.961, 11.478, 7.953], [-1.962, 4.61, 7.953], [-9.193, 4.61, 7.953], [-14.776, 9.206, 7.953], [-0.226, 2.675, 7.956], [-5.808, 7.272, 7.956], [-13.04, 7.272, 7.956], [-4.532, 4.22, 7.956], [-10.115, 8.817, 7.956], [-17.346, 8.817, 7.956], [0.707, 4.935, 9.276], [-6.524, 4.935, 9.276], [-12.106, 9.532, 9.276], [-3.816, 6.557, 9.277], [-11.048, 6.557, 9.277], [-16.63, 11.154, 9.277], [-1.554, 5.746, 10.231], [-8.786, 5.746, 10.231], [-14.368, 10.343, 10.231], [-3.667, 3.909, 10.335], [-9.249, 8.506, 10.335], [-16.481, 8.506, 10.335], [-1.091, 2.986, 10.335], [-6.673, 7.582, 10.335], [-13.905, 7.582, 10.335], [0.412, 1.149, 11.35], [-5.17, 5.746, 11.35], [-10.753, 10.343, 11.35], [1.237, 3.448, 11.35], [-5.995, 3.448, 11.35], [-11.577, 8.044, 11.35], [-0.282, 5.29, 12.354], [-7.512, 5.291, 12.376], [-13.09, 9.879, 12.37], [-2.832, 6.207, 12.367], [-10.059, 6.2, 12.375], [-15.64, 10.794, 12.353], [-2.386, 3.45, 12.459], [-7.963, 8.041, 12.474], [-15.19, 8.029, 12.46], [-4.645, 4.265, 13.404], [-10.22, 8.85, 13.417], [-17.448, 8.849, 13.38], [-0.121, 2.635, 13.377], [-5.701, 7.238, 13.415], [-12.926, 7.224, 13.406], [-1.97, 4.596, 14.768], [-7.548, 9.187, 14.796], [-14.785, 9.173, 14.767], [-2.788, 2.311, 14.769], [-8.374, 6.901, 14.798], [-13.956, 11.484, 14.774], [0.606, 4.969, 14.74], [-6.622, 4.98, 14.796], [-12.212, 9.55, 14.792], [-3.709, 6.537, 14.789], [-10.947, 6.511, 14.797], [-16.53, 11.103, 14.745], [-0.161, 2.649, 16.083], [-5.726, 7.26, 16.164], [-12.998, 7.227, 16.124], [-4.572, 4.27, 16.122], [-10.196, 8.831, 16.169], [-17.421, 8.825, 16.096], [-2.353, 3.437, 17.186], [-7.961, 8.05, 17.167], [-15.221, 8.057, 17.176], [-2.765, 6.218, 17.17], [-10.068, 6.178, 17.191], [-15.651, 10.805, 17.117], [-0.289, 5.266, 17.106], [-7.507, 5.321, 17.189], [-13.166, 9.875, 17.173], [-17.184, 12.622, 18.093], [-5.93, 3.506, 18.099], [-11.644, 8.006, 18.108], [0.395, 1.132, 18.023], [-5.063, 5.777, 18.132], [-10.848, 10.323, 18.132], [-18.591, 13.108, 20.151], [-16.311, 15.063, 20.431], [-15.599, 12.428, 20.105], [-21.433, 13.693, 19.768], [-19.227, 15.678, 19.718], [-22.808, 18.882, 20.306], [-22.008, 16.258, 20.252], [-27.731, 17.662, 19.588], [-25.542, 19.554, 19.908], [-24.964, 16.888, 19.533], [-30.62, 18.387, 20.248], [-28.261, 20.311, 20.294], [-31.782, 23.584, 19.82], [-31.193, 20.962, 19.683], [-17.932, 14.542, 22.571], [-17.176, 11.97, 22.569], [-14.904, 13.9, 22.508], [-20.704, 15.178, 22.442], [-18.526, 17.136, 22.344], [-23.622, 15.873, 22.512], [-21.295, 17.843, 22.487], [-27.027, 19.131, 22.484], [-26.417, 16.522, 22.174], [-24.278, 18.478, 22.546], [-29.912, 19.822, 22.544], [-27.567, 21.807, 22.508], [-32.707, 20.452, 22.344], [-30.551, 22.409, 22.43], [-17.16, 16.077, 24.866], [-16.552, 13.45, 24.866], [-15.945, 10.823, 24.866], [-20.023, 16.733, 24.866], [-19.416, 14.107, 24.866], [-22.887, 17.39, 24.866], [-22.28, 14.763, 24.866], [-26.358, 20.673, 24.866], [-25.75, 18.047, 24.866], [-25.143, 15.42, 24.866], [-29.221, 21.33, 24.866], [-28.614, 18.703, 24.866], [-32.085, 21.987, 24.866], [-31.478, 19.36, 24.866], [-18.259, 13.012, 27.219], [-16.003, 14.982, 27.219], [-15.395, 12.355, 27.219], [-21.122, 13.669, 27.219], [-18.866, 15.639, 27.219], [-22.337, 18.922, 27.219], [-21.73, 16.296, 27.219], [-27.457, 17.609, 27.219], [-25.201, 19.579, 27.219], [-24.593, 16.952, 27.219], [-30.321, 18.266, 27.219], [-28.064, 20.236, 27.219], [-31.535, 23.519, 27.219], [-30.928, 20.892, 27.219]]}, "structure_relaxed_by_DFT": {"cell_angstrom": [[1.649, 4.597, 0.0], [-18.396, 9.194, 0.0], [0.0, 0.0, 32.719]], "elements": ["Mo", "Mo", "Mo", "Mo", "Mo", "Mo", "Si", "Si", "Si", "Mo", "Mo", "Mo", "Mo", "Mo", "Mo", "Mo", "Mo", "Mo", "Mo", "Mo", "Mo", "Si", "Si", "Si", "Si", "Si", "Si", "Mo", "Mo", "Mo", "Mo", "Mo", "Mo", "Si", "Si", "Si", "Mo", "Mo", "Mo", "Mo", "Mo", "Mo", "Si", "Si", "Si", "Si", "Si", "Si", "Mo", "Mo", "Mo", "Mo", "Mo", "Mo", "Si", "Si", "Si", "Mo", "Mo", "Mo", "Mo", "Mo", "Mo", "Mo", "Mo", "Mo", "Mo", "Mo", "Mo", "Si", "Si", "Si", "Si", "Si", "Si", "Mo", "Mo", "Mo", "Mo", "Mo", "Mo", "Si", "Si", "Si", "Mo", "Mo", "Mo", "Mo", "Mo", "Mo", "Si", "Si", "Si", "Si", "Si", "Si", "Ag", "Ag", "Ag", "Ag", "Ag", "Ag", "Ag", "Ag", "Ag", "Ag", "Ag", "Ag", "Ag", "Ag", "Ag", "Ag", "Ag", "Ag", "Ag", "Ag", "Ag", "Ag", "Ag", "Ag", "Ag", "Ag", "Ag", "Ag", "Ag", "Ag", "Ag", "Ag", "Ag", "Ag", "Ag", "Ag", "Ag", "Ag", "Ag", "Ag", "Ag", "Ag", "Ag", "Ag", "Ag", "Ag", "Ag", "Ag", "Ag", "Ag", "Ag", "Ag", "Ag", "Ag", "Ag", "Ag"], "positions_angstrom": [[-1.212, 3.029, 5.73], [-6.794, 7.626, 5.73], [-14.026, 7.626, 5.73], [-3.547, 3.866, 5.73], [-9.129, 8.463, 5.73], [-16.36, 8.463, 5.73], [-1.554, 5.746, 5.5], [-8.786, 5.746, 5.5], [-14.368, 10.342, 5.5], [-3.803, 6.553, 6.611], [-11.035, 6.553, 6.611], [-16.617, 11.149, 6.611], [0.694, 4.938, 6.611], [-6.537, 4.938, 6.611], [-12.12, 9.535, 6.611], [-2.796, 2.285, 7.953], [-8.378, 6.882, 7.953], [-13.961, 11.478, 7.953], [-1.962, 4.61, 7.953], [-9.193, 4.61, 7.953], [-14.776, 9.206, 7.953], [-0.226, 2.675, 7.956], [-5.808, 7.272, 7.956], [-13.04, 7.272, 7.956], [-4.532, 4.22, 7.956], [-10.115, 8.817, 7.956], [-17.346, 8.817, 7.956], [0.707, 4.935, 9.276], [-6.524, 4.935, 9.276], [-12.106, 9.532, 9.276], [-3.816, 6.557, 9.277], [-11.048, 6.557, 9.277], [-16.63, 11.154, 9.277], [-1.554, 5.746, 10.231], [-8.786, 5.746, 10.231], [-14.368, 10.343, 10.231], [-3.667, 3.909, 10.335], [-9.249, 8.506, 10.335], [-16.481, 8.506, 10.335], [-1.091, 2.986, 10.335], [-6.673, 7.582, 10.335], [-13.905, 7.582, 10.335], [0.412, 1.149, 11.35], [-5.17, 5.746, 11.35], [-10.753, 10.343, 11.35], [1.237, 3.448, 11.35], [-5.995, 3.448, 11.35], [-11.577, 8.044, 11.35], [-0.278, 5.288, 12.336], [-7.504, 5.287, 12.355], [-13.081, 9.876, 12.354], [-2.844, 6.212, 12.353], [-10.071, 6.206, 12.355], [-15.649, 10.798, 12.335], [-2.386, 3.455, 12.475], [-7.962, 8.047, 12.488], [-15.19, 8.035, 12.475], [-4.656, 4.273, 13.394], [-10.23, 8.855, 13.409], [-17.459, 8.852, 13.38], [-0.117, 2.635, 13.377], [-5.697, 7.238, 13.409], [-12.92, 7.221, 13.396], [-1.975, 4.598, 14.758], [-7.552, 9.191, 14.778], [-14.784, 9.171, 14.753], [-2.793, 2.319, 14.755], [-8.378, 6.905, 14.776], [-13.956, 11.487, 14.757], [0.574, 4.979, 14.716], [-6.65, 4.994, 14.774], [-12.233, 9.558, 14.764], [-3.695, 6.534, 14.762], [-10.929, 6.505, 14.776], [-16.506, 11.097, 14.72], [-0.169, 2.646, 16.023], [-5.73, 7.263, 16.119], [-13.006, 7.229, 16.074], [-4.572, 4.27, 16.064], [-10.199, 8.833, 16.123], [-17.42, 8.83, 16.033], [-2.358, 3.441, 17.154], [-7.97, 8.053, 17.117], [-15.23, 8.055, 17.135], [-2.752, 6.225, 17.145], [-10.054, 6.173, 17.178], [-15.651, 10.805, 17.098], [-0.289, 5.266, 17.089], [-7.522, 5.338, 17.175], [-13.181, 9.876, 17.149], [-17.185, 12.618, 18.046], [-5.931, 3.518, 18.05], [-11.644, 8.003, 18.059], [0.393, 1.129, 17.978], [-5.044, 5.778, 18.09], [-10.861, 10.322, 18.088], [-18.604, 13.124, 20.075], [-16.322, 15.088, 20.359], [-15.622, 12.45, 20.05], [-21.406, 13.716, 19.74], [-19.241, 15.7, 19.691], [-22.821, 18.897, 20.232], [-22.038, 16.268, 20.188], [-27.74, 17.65, 19.576], [-25.555, 19.541, 19.876], [-24.989, 16.89, 19.436], [-30.625, 18.402, 20.173], [-28.268, 20.32, 20.221], [-31.778, 23.602, 19.802], [-31.241, 20.971, 19.636], [-17.916, 14.545, 22.476], [-17.174, 11.975, 22.469], [-14.904, 13.906, 22.408], [-20.686, 15.183, 22.348], [-18.502, 17.138, 22.274], [-23.612, 15.876, 22.428], [-21.27, 17.85, 22.378], [-27.016, 19.14, 22.39], [-26.39, 16.53, 22.093], [-24.267, 18.48, 22.45], [-29.9, 19.831, 22.444], [-27.546, 21.818, 22.404], [-32.703, 20.457, 22.271], [-30.544, 22.414, 22.339], [-17.156, 16.066, 24.735], [-16.548, 13.439, 24.735], [-15.941, 10.812, 24.735], [-20.019, 16.722, 24.735], [-19.412, 14.096, 24.735], [-22.883, 17.379, 24.735], [-22.276, 14.752, 24.735], [-26.354, 20.663, 24.735], [-25.747, 18.036, 24.735], [-25.139, 15.409, 24.735], [-29.218, 21.319, 24.735], [-28.61, 18.693, 24.735], [-32.081, 21.976, 24.735], [-31.474, 19.349, 24.735], [-18.255, 13.001, 27.088], [-15.999, 14.971, 27.088], [-15.391, 12.345, 27.088], [-21.119, 13.658, 27.088], [-18.862, 15.628, 27.088], [-22.333, 18.912, 27.088], [-21.726, 16.285, 27.088], [-27.453, 17.598, 27.088], [-25.197, 19.568, 27.088], [-24.59, 16.941, 27.088], [-30.317, 18.255, 27.088], [-28.06, 20.225, 27.088], [-31.531, 23.508, 27.088], [-30.924, 20.882, 27.088]]}, "run_times": ["search of a film's placings with PET-MAD (152 atoms): 110 s on 16 vCPUs (AMD EPYC).", "r²SCAN+rVV10 relaxation of a slab, 5 runs (56 to 152 atoms): 101 to 770 s each on 16 vCPUs (AMD EPYC, Intel Xeon)."]}